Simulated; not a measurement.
{"formula": "Sr(SCN)2", "space_group": "C2/c", "property": "doping limits", "method": {"name": "r²SCAN supercells of the charged native defects, at one k-point, corrected for their size, and set against HSE06's band edges", "program": "VASP 6.6.1, with our DFT code for the band edges and the permittivity, and pydefect 0.10.1 for the correction", "known_error": "Where two crystals' limits differed by 0.75 eV or more, the one with the lower value had reached the higher measured carrier density in 26 of 26 p-type pairs, mostly against three oxides, and 36 of 47 n-type ones, and in wide gaps the limits can be too hopeful by 0.7 eV or more."}, "notes": ["The limits are from vacancies of Sr, C, N and S; the vacancy of a whole SCN ion; interstitial Sr, C, N and S; the antisites N on Sr, N on C, S on N, S on Sr, S on C, Sr on N, Sr on S, N on S, C on N and C on S. Net charges are in brackets, with any spin. With its electrons paired, each is taken at its usual charges, or, if it has none, at growing charges of both signs, up to one that is too great for it, and beyond 4 only as far as its ions' full charges lead. Unpaired electrons are tried where one of those states has a level for them. A listed state needn't be the defect's stable one anywhere in the gap, and at a high charge may include carriers that the host traps beside it. No molecular ion was calculated as an interstitial. The supercell has 56 atoms, and its images lie 10.5 Å apart. There, at one mean-value k-point, away from Γ, VASP relaxed 92 defect structures with PBEsol, and then, with r²SCAN, each defect's best at each charge that it held. A relaxation stops, often at its first step in the second functional, once it is predicted to gain under 4 meV more in the first or 8 meV in the second, and that gain is counted. One that runs out of steps may have up to 50 meV left. The size correction (after Kumagai and Oba) uses a static permittivity of 5.4 to 6.9 by axis.", "A limit is the Fermi level at which the first of these native defects costs nothing, and says nothing of whether a dopant dissolves or is shallow.", "The remaining notes are on the crystal's structure and ground state.", "The gap in r²SCAN is typically 20 to 30% too narrow, by our tests."], "caution": "Some of these results are doubtful; see the notes after them.", "values": {"host_band_gap_eV": 5.01, "p_type_limit_above_valence_band_eV": 1.23, "n_type_limit_below_conduction_band_eV": 1.83, "growth_for_these_limits": "the only one that competing phases leave"}, "structure": {"cell": {"a": 10.012, "b": 6.613, "c": 8.127, "beta": 90.42}, "sites": [["Sr", "4e", 0, 0.095, 0.25], ["C", "8f", 0.1182, 0.3594, 0.8957], ["N", "8f", 0.0592, 0.2187, 0.9467], ["S", "8f", 0.2012, 0.4502, 0.3228]], "relaxed_in": "r²SCAN", "starting_structure": "a measured one from the Crystallography Open Database"}, "ground_state": {"method": "r²SCAN", "program": "our DFT code", "energy_above_hull_meV_per_atom": 144, "magnetic_order": "none"}, "notes_on_the_results": {"notes": ["Aligned by the mean electrostatic potential, HSE06's valence-band top lies 0.41 eV below r²SCAN's, and its conduction-band bottom 0.35 eV above r²SCAN's, whose gap is 4.25 eV with the supercell's settings. The chemical potentials are bounded by the crystal's competing phases, calculated in our DFT code with r²SCAN at 0 K, and by N₂ at 1000 K and 1 bar, with free energies from CODATA and the NIST-JANAF tables. Any lower form of its own formula is ignored. These energies put the crystal 140 meV per atom above its competing phases of other formulas, so it is taken as level with them, which narrows the chemical potentials' range or fixes them. No growth is in equilibrium with so unstable a crystal. Its own atoms' chemical potentials are on average 0.14 eV higher than those that are used, and one element's may be many times that, which could shift a limit either way.", "p-type limit: 1.23 eV, counted from the valence-band top into the gap. With the Fermi level there, the SCN vacancy (+) costs nothing. This is with chemical potentials, counted from the elements at 0 K, of −4.93 eV for Sr, 0.00 eV for C, 0.00 eV for N and 0.00 eV for S, in equilibrium with elemental C, elemental S and solid SrS from the Materials Project. By these energies the crystal can't form from N₂ at 1000 K and 1 bar (−1.03 eV for N).", "In that growth, with the Fermi level at the valence-band top, the formation energies, in the order in which the donors would pin it, are −1.23 eV for the SCN vacancy (+), −1.27 eV for interstitial Sr (2+), −0.50 eV for Sr on S (2+), −0.25 eV for S on N (+), −0.18 eV for N on C (+), 1.13 eV for Sr on N (3+), 1.29 eV for S on C (2+), 3.67 eV for interstitial C (4+), 2.82 eV for interstitial C (3+, spin 1/2), 1.01 eV for S on C (+, spin 1/2), 2.11 eV for Sr on N (2+, spin 1/2), 3.18 eV for interstitial N (3+), 2.45 eV for interstitial N (2+, spin 1/2), 1.40 eV for the N vacancy (+), 3.61 eV for S on Sr (2+), 1.93 eV for interstitial Sr (+, spin 1/2), 2.26 eV for interstitial N (+), 2.56 eV for Sr on S (+, spin 1/2), 3.35 eV for S on Sr (+, spin 1/2) and 5.37 eV for N on Sr (+). Where a defect costs more at a greater charge, by these energies it never takes that charge with the Fermi level in the gap. For a lower form of N on Sr (+), S on Sr (4+) and Sr on N (+) there is only a rough estimate from PBEsol, by which each would pin the Fermi level later. Around the SCN vacancy (+), its 3 nearest C (at first 3.36 to 3.50 Å away) move about 0.1 Å inwards, and its 4 nearest Sr (at first 3.54 to 3.91 Å away) move about 0.1 Å outwards, counted from where the ion's middle was.", "n-type limit: 1.83 eV, counted from the conduction-band bottom into the gap. With the Fermi level there, the Sr vacancy (2−) costs nothing. This is in the same growth.", "In that growth, with the Fermi level at the conduction-band bottom, the formation energies, in the order in which the acceptors would pin it, are −3.66 eV for the Sr vacancy (2−), −1.36 eV for N on S (−), −2.18 eV for S on Sr (2−), −1.74 eV for interstitial S (2−), −2.00 eV for S on Sr (3−, spin 1/2), −2.00 eV for interstitial N (3−), −1.27 eV for interstitial N (2−, spin 1/2), −2.52 eV for S on Sr (4−), −1.71 eV for N on Sr (3−), −0.52 eV for N on Sr (2−, spin 1/2), −0.24 eV for interstitial S (−, spin 1/2), −0.18 eV for the C vacancy (3−, spin 1/2), 0.21 eV for the N vacancy (3−), 0.51 eV for the C vacancy (4−), 0.51 eV for the N vacancy (2−, spin 1/2), 1.04 eV for C on S (2−), 0.54 eV for S on Sr (−, spin 1/2), 0.75 eV for C on N (−), 0.95 eV for interstitial N (−), 2.05 eV for the N vacancy (−, spin 1), 2.07 eV for C on S (−, spin 1/2) and 2.66 eV for N on Sr (−). Where a defect costs more at a greater charge, by these energies it never takes that charge with the Fermi level in the gap. For a lower form of N on Sr (−), N on Sr (5−), Sr on N (−), Sr on N (3−) and Sr on S (2−) there is only a rough estimate from PBEsol, by which each would pin the Fermi level later. Around the Sr vacancy (2−), its 4 nearest N (at first 2.68 Å away) move about 0.45 Å outwards, and its 4 nearest S (at first 3.15 to 3.20 Å away) move by under 0.05 Å on average.", "HSE06 often falls short in a gap this wide. DD-RSH-CAM, a hybrid whose exact exchange follows the crystal's screening in r²SCAN, puts the band edges 6.5 eV apart, by our DFT code and without spin–orbit coupling. With its edges in place of HSE06's, the same defects would give a p-type limit of 2.04 eV and an n-type limit of 2.54 eV. In our tests on four oxides and nitrides, published n-type limits lay within about 0.2 eV of DD-RSH-CAM's, and three p-type ones between the two hybrids'.", "The N vacancy (3+), the N vacancy (2+), the S vacancy (2+), the S vacancy (+), N on Sr (3+), N on Sr (2+), S on Sr (3+), Sr on N (5+), Sr on S (4+) and the Sr vacancy (−) are left out, since each doesn't hold that charge here, and takes electrons from the valence band or from distant atoms. The S vacancy (2−), the S vacancy (−) and Sr on S (4−) are left out, since each doesn't hold that charge here, and gives electrons to the conduction band or to distant atoms. Whether a defect holds a charge was tested only in PBEsol or r²SCAN, so a state that is left out might be held with the Fermi level between r²SCAN's band edge and HSE06's."]}, "run_times": {"this_property": ["Our DFT code, r²SCAN single point (14 atoms, 45 k-points): 9 s on 4 vCPUs (AMD EPYC).", "Our DFT code, HSE06 single point with band energies (14 atoms, 24 k-points, bands at 8 k-points): 95 s on 16 vCPUs (AMD EPYC).", "Our DFT code, r²SCAN single point with band energies (14 atoms, 75 k-points, bands at 4 k-points): 10 s on 4 vCPUs (AMD EPYC).", "Our DFT code, r²SCAN DFPT Γ-point phonons, permittivity and Born charges with their ground state (14 atoms, 45 k-points, further k-points of its own for the field's response): 19 s on 16 vCPUs (AMD EPYC).", "pydefect, finite-size charge corrections, 136 runs: 2 to 3 s each on 4 vCPUs, summing to 5.0 min.", "Our DFT code, r²SCAN DFPT permittivity and Born charges with their ground state (14 atoms, 45 k-points, further k-points of its own for the field's response): 9 s on 16 vCPUs (AMD EPYC).", "Our DFT code, RPA@r²SCAN dielectric matrix at one q-point with its ground state (14 atoms, 3 k-points, 1,122 empty bands, 150 eV screening cutoff): 28 s on 16 vCPUs (AMD EPYC).", "Our DFT code, DD-RSH-CAM single point (14 atoms, 24 k-points): 42 s on 16 vCPUs (AMD EPYC).", "Our DFT code, DD-RSH-CAM's screened stand-in single point with band energies (14 atoms, 24 k-points, bands at 8 k-points): 1.9 min on 16 vCPUs (AMD EPYC).", "Its runs, timed or not, include those on the perfect crystal, and any on an element, but not those behind its hull of competing phases."]}}